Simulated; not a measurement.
{"formula": "Ru3Sn7", "space_group": "Im-3m", "property": "relaxed structure and ground state", "method": {"name": "B3LYP", "program": "dft", "in_general": "The crystal is relaxed with density functional theory in a plane-wave PAW code, using B3LYP, a hybrid functional that was fitted to molecules, with a fifth of exact exchange, with spin. DFT starts from a learned potential's guess (PET-MAD or PET-OMat) where that lies near the starting structure, and from the starting structure too where the guess goes far. A few collinear magnetic orders are tried wherever a moment survives, and the relaxation keeps the starting symmetry unless such an order lowers it. All this is at 0 K, for perfectly ordered crystals, without zero-point energy, spin–orbit coupling, a Hubbard U or long-range dispersion forces. Here r²SCAN relaxes each crystal first and searches its magnetic orders. B3LYP then relaxes it again on a coarser k-mesh, and its energy is corrected to the usual mesh by the change that r²SCAN shows between the two. In HSE06, where we tested it, that leaves an error of about 2 meV per atom in an insulator, and up to 20 in a metal. Where both functionals give a crystal no moments and a gap of over 0.15 eV, and r²SCAN shows that the coarser mesh displaces its structure, that is corrected in the same way."}, "structure": {"cell": {"a": 9.517}, "sites": [["Ru", "12e", 0.3447, 0, 0], ["Sn", "12d", 0.25, 0, 0.5], ["Sn", "16f", 0.1604, 0.1604, 0.1604]], "relaxed_in": "B3LYP", "starting_structure": "a measured one from the Crystallography Open Database", "before_relaxation": {"space_group": "Im-3m", "cell": {"a": 9.353}, "sites": [["Ru", "12e", 0.3451, 0, 0], ["Sn", "12d", 0.25, 0, 0.5], ["Sn", "16f", 0.1611, 0.1611, 0.1611]]}}, "values": {"volume_Å3_per_atom": 21.55, "density_g_per_cm3": 8.74, "formation_energy_eV_per_atom": -0.089, "band_gap_eV": 0.0, "magnetic_order": "none"}, "measured": ["Measured at an unlisted temperature: a = 9.353 Å (Eriksson and Lanner, Acta Crystallographica E, 2001; COD 2200583). The relaxed volume is 5.3% larger. In the measured cell, the relaxed fractional coordinates put every atom within 0.02 Å of its measured place."], "notes_on_the_results": {"notes": ["Relaxed Ru₃Sn₇: space group Im-3m, 20 atoms in the primitive cell, 21.55 Å³ per atom, 8.74 g/cm³", "Neighbours: Ru has 8 Sn (4 at 2.78 and 4 at 2.80 Å) and 1 Ru at 2.96 Å. Sn1 has 4 Ru at 2.80 Å and 4 Sn at 3.36 Å. Sn2 has 3 Ru at 2.78 Å and 4 Sn (1 at 2.95 and 3 at 3.05 Å).", "Formation energy: −0.089 eV per atom, from hcp Ru (space group P6_3/mmc) and grey Sn (space group Fd-3m).", "Magnetism: no moments. No lower state with moments came from a search in r²SCAN, or from a start with high spins in B3LYP.", "r²SCAN had relaxed the crystal to 20.74 Å³ per atom.", "Band gap (B3LYP): none, as the valence and conduction bands overlap, by at least 0.38 eV."]}, "run_times": {"this_calculation": ["r²SCAN single point, 7 runs (20 atoms): from 9 s (3×3×3 k-mesh) to 19 s (6×6×6 k-mesh) on 4 vCPUs, summing to 1.7 min.", "r²SCAN relaxation, 2 runs (20 atoms, 4 steps): 8 s (4×4×4 k-mesh) and 9 s (5×5×5 k-mesh) on 16 vCPUs (AMD EPYC).", "B3LYP single point, 2 runs (20 atoms): 32 s (3×3×3 k-mesh) and 46 s (32 k-points) on 16 vCPUs (AMD EPYC).", "B3LYP single point (20 atoms, 3×3×3 k-mesh, spin-polarised): 58 s on 32 vCPUs (Intel Xeon).", "B3LYP single point (20 atoms, 3×3×3 k-mesh, spin-polarised): 48 s on 32 vCPUs (AMD EPYC).", "B3LYP relaxation (20 atoms, 3×3×3 k-mesh, 6 steps): 4.8 min on 16 vCPUs (Intel Xeon).", "r²SCAN single point with band energies (20 atoms, 5×5×5 k-mesh, bands at 29 k-points): 9 s on 16 vCPUs (AMD EPYC).", "B3LYP single point with band energies (20 atoms, 32 k-points, bands at 3 k-points): 75 s on 16 vCPUs (AMD EPYC).", "Together these used 3.1 vCPU-hours."]}}